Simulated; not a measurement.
{"formula": "SrLu2O4", "space_group": "Fd-3m", "property": "elastic stiffness", "method": {"name": "r²SCAN, from the stresses under strains of about 1% with the atoms relaxed, at 0 K", "program": "dft", "known_error": "In our tests of r²SCAN on semiconductors and insulators without moments, the bulk modulus was typically 6% from the measured one (167 crystals), and the shear modulus 4%, mostly too high (57)."}, "notes": ["The constants are the independent ones, in Voigt's notation.", "The first three moduli are a polycrystal's, as Hill's means of Reuss's and Voigt's bounds, and they give the sound speeds and the Debye temperature. The hydrostatic bulk modulus is a single crystal's, in the limit of zero pressure. The minimum conductivity is Cahill's estimate of what vibrations alone would carry in the same solid fully disordered, at high temperature, and isn't the crystal's.", "An elastically stable crystal can still have unstable vibrations.", "The remaining notes are on the crystal's structure and ground state.", "The gap in r²SCAN is typically 20 to 30% too narrow, by our tests."], "caution": "The crystal's structure or ground state is in some doubt; see the notes after the results.", "values": {"bulk_modulus_GPa": 125, "shear_modulus_GPa": 42.0, "young_modulus_GPa": 113, "poisson_ratio": 0.35, "elastically_stable": true, "elastic_constants_GPa": {"C11": 157, "C12": 109, "C44": 61.0}, "density_g_per_cm3": 7.51, "hydrostatic_bulk_modulus_GPa": 125, "bulk_modulus_bounds_GPa": [125, 125], "shear_modulus_bounds_GPa": [37.7, 46.2], "universal_anisotropy_index": 1.1, "bulk_over_shear_modulus": 2.98, "young_moduli_along_x_y_z_GPa": [67.7, 67.7, 67.7], "linear_compressibilities_along_x_y_z_per_TPa": [2.66, 2.66, 2.66], "longitudinal_sound_speed_km_per_s": 4.91, "transverse_sound_speed_km_per_s": 2.36, "mean_sound_speed_km_per_s": 2.66, "debye_temperature_K": 315, "minimum_lattice_thermal_conductivity_W_per_m_K": 0.85}, "structure": {"origin_choice": 2, "cell": {"a": 9.608}, "sites": [["Sr", "8a", 0.125, 0.125, 0.125], ["Lu", "16d", 0.5, 0.5, 0.5], ["O", "32e", 0.2677, 0.2677, 0.2677]], "relaxed_in": "r²SCAN", "starting_structure": "a calculated one from the Alexandria database"}, "ground_state": {"method": "r²SCAN", "program": "dft", "energy_above_hull_meV_per_atom": 39, "magnetic_order": "none"}, "notes_on_the_results": {"notes": ["The remaining notes are on the crystal's structure and ground state.", "The crystal lies 39 meV per atom above another structure of this formula, one from the Materials Project in space group Pnma."]}, "run_times": {"this_property": ["r²SCAN relaxation in a fixed cell for the elastic constants, 2 runs (14 atoms, 5×5×5 k-mesh): 14 s (3 steps) and 17 s (4 steps) on 16 vCPUs (AMD EPYC).", "r²SCAN relaxation in a fixed cell for the elastic constants (14 atoms, 5×5×5 k-mesh, 1 step): 11 s on 4 vCPUs (AMD EPYC).", "Together these used 9.0 vCPU-minutes."]}}